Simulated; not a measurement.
{"material": "Pm-3m Ni₃Ge(100) on Fd-3m ZrW₂(100)", "family": "joints between two conductors", "design": {"substrate": "ZrW2", "film": "Ni3Ge", "fit": 1}, "method": "One abrupt interface between two stoichiometric slabs in vacuum, at 0 K, with the film strained to the substrate. Indices are on the axes of each space group's standard setting. Each crystal was relaxed beforehand in r²SCAN+rVV10 in VASP. The learned potential PET-MAD ranked its faces and endings, and with D3 chose the arrangement, and but for magnetic metals and some other magnets set the film's thinning and inner displacements and each slab's far face, which DFT holds as they are. r²SCAN+rVV10 in our DFT code (PAW, 480 eV, dipole correction) relaxed up to 6 Å on each side of the interface, and the same atoms of each slab alone, for up to three pairs of endings. The values are those of the pair with the highest work of separation less the cost of its two cuts, which is the potential's less what the bare slabs gain in DFT.", "check_against_measurements": {"summary": "The works were compared with published values for 30 pairs. The 6 pairs of solid elements, whose values rest on estimated surface energies, were 0.27 J/m² off (root mean square), but the 24 of a metal on a carbide, nitride or boride, mostly measured as liquid drops and then raised by 28% (the median by which the solid metals' calculated surface energies exceed their liquids' measured surface tensions), were 1.3 J/m² too high on average, and their differences hardly beat predicting none (1.15 against 1.26 J/m²). The work functions of 41 faces, nearly all of elements, were 0.31 eV off, and 0.11 eV too low on average. Works between other compounds, and the distance, are unchecked. About a fifth of the library was added after this comparison: most of its magnets, ordered alloys and semimetals, every crystal of over 24 atoms, and those with Pr, Nd or a noble gas.", "properties": {"work of separation": {"bar": "missed, with an error in a change of 1.18 J/m², against a bar of 0.45 and 1.44 for predicting no change", "least_change_taken_as_resolved": "1.45 J/m²"}, "contact potential": {"bar": "missed, with an error in a change of 0.41 eV, against a bar of 0.30 and 0.82 for predicting no change", "least_change_taken_as_resolved": "0.45 eV"}}}, "warnings": ["Nothing tests whether the two crystals would react, or whether this interface could be grown. Other faces, endings or oxygen contents can give very different values."], "caution": "Some of these results are doubtful; see the notes after them.", "substrate": {"formula": "ZrW2", "space_group": "Fd-3m", "lattice_lengths_A": [7.607, 7.607, 7.607], "face": "(100)", "cells_in_the_ending": 1, "outer_planes_before_relaxing": "W₂, Zr at 1.0 Å, W₂ at 1.9 Å, Zr at 2.9 Å", "bare_work_function_eV": 4.16}, "film": {"formula": "Ni3Ge", "space_group": "Pm-3m", "lattice_lengths_A": [3.523, 3.523, 3.523], "face": "(100)", "cells_in_the_ending": 1, "outer_planes_before_relaxing": "Ni₂, NiGe at 1.8 Å", "note": "The lattice lengths are the unstrained crystal's, and the bare levels the strained film's.", "bare_work_function_eV": 5.21}, "fit": "5 cells of Ni₃Ge(100) on 2 of ZrW₂(100), with [02-1] along [001], in 57.9 Å² and 122 atoms; the film is strained by −3.4% and −3.4% in the plane and +3.3% along its normal", "values": {"work_of_separation_J_per_m2": 5.75, "shortest_distance_across_A": 2.37, "contact_potential_eV": 1.05}, "standard_errors": {}, "definitions": {"work_of_separation_J_per_m2": "The energy to part the interface into two relaxed slabs, with the film still strained.", "shortest_distance_across_A": "The shortest distance between an atom of the substrate and one of the film.", "contact_potential_eV": "The film's work function less the substrate's, on the bare faces that join."}, "search": ["the learned potential PET-MAD, with D3's dispersion, relaxed 32 placings of 4 pairs of endings, and has a work of separation of 5.73 J/m² for this one", "ZrW₂ ends, before relaxing and in one cell of its face, in W₂, Zr at 1.0 Å, W₂ at 1.9 Å, Zr at 2.9 Å", "Ni₃Ge ends, before relaxing and in one cell of its face, in Ni₂, NiGe at 1.8 Å"], "other_endings": ["in the same DFT with ZrW₂ ending in Zr, W₂ at 1.0 Å, Zr at 1.9 Å, W₂ at 2.9 Å, which ranks 0.53 J/m² behind: contact potential +1.53 eV and work of separation 5.21 J/m² (its joined cell's furthest atom, of Zr, moved 0.40 Å)"], "bonding": "shortest distance across 2.37 Å (Ni–W, the film's atom first); contacts within 1.17 times their covalent radii and 0.7 Å of both atoms' shortest: Ni–W 39.7 per nm² at 2.37–3.05 Å, Ni–Zr 13.8 per nm² at 2.64–3.22 Å", "structure": {"cell_A": [[5.379, 5.379, 0.0], [-5.379, 5.379, 0.0], [0.0, 0.0, 40.32]], "symbols": "Zr W W Zr W W Zr W W Zr W W Zr W W Zr W W Zr W W Zr W W Zr W W Zr W W Zr W W Zr W W Zr W W Zr W W Ni Ge Ni Ni Ni Ge Ni Ni Ni Ge Ni Ni Ni Ge Ni Ni Ni Ge Ni Ni Ni Ge Ni Ni Ni Ge Ni Ni Ni Ge Ni Ni Ni Ge Ni Ni Ni Ge Ni Ni Ni Ge Ni Ni Ni Ge Ni Ni Ni Ge Ni Ni Ni Ge Ni Ni Ni Ge Ni Ni Ni Ge Ni Ni Ni Ge Ni Ni Ni Ge Ni Ni Ni Ge Ni Ni Ni Ge Ni Ni", "substrate_atoms": 42, "positions_from_the_learned_potential_A": [[0.01, 2.69, 6.86], [-2.68, 6.71, 7.62], [2.7, 4.05, 7.62], [0.01, 5.37, 8.52], [1.35, 2.69, 9.47], [-1.34, 8.07, 9.47], [-2.69, 5.38, 10.41], [0.0, 4.04, 11.36], [0.0, 6.71, 11.37], [2.69, 2.69, 12.32], [-1.34, 5.38, 13.27], [-4.03, 5.38, 13.27], [-0.0, 8.07, 14.23], [-2.69, 6.71, 15.18], [2.7, 4.03, 15.17], [0.0, 10.75, 16.16], [1.32, 2.67, 16.98], [-1.35, 8.07, 17.1], [-2.67, 5.41, 18.23], [0.06, 4.08, 18.83], [0.0, 6.68, 18.96], [0.01, 8.07, 6.86], [2.7, 6.71, 7.62], [-2.68, 4.05, 7.62], [-5.37, 5.37, 8.52], [1.35, 8.07, 9.47], [-1.34, 2.69, 9.47], [2.69, 5.38, 10.41], [0.0, 9.42, 11.36], [0.0, 1.34, 11.37], [2.69, 8.07, 12.32], [4.03, 5.38, 13.27], [1.34, 5.38, 13.27], [-0.01, 2.69, 14.21], [2.68, 6.72, 15.17], [-2.69, 4.05, 15.19], [-0.0, 5.39, 16.13], [1.32, 8.09, 17.05], [-1.37, 2.69, 17.04], [2.71, 5.33, 18.02], [0.11, 9.44, 19.0], [-0.06, 1.34, 18.9], [1.9, 7.61, 33.47], [0.83, 9.76, 33.46], [-2.94, 3.84, 31.67], [0.29, 8.14, 31.67], [1.9, 7.61, 29.86], [0.82, 9.76, 29.85], [-2.94, 3.84, 28.05], [0.29, 8.14, 28.05], [1.9, 7.6, 26.22], [0.83, 9.76, 26.22], [-2.95, 3.84, 24.4], [0.29, 8.15, 24.39], [1.99, 7.54, 22.6], [0.82, 9.77, 22.58], [-2.95, 3.91, 20.84], [0.4, 7.98, 20.97], [-0.25, 1.15, 33.47], [-1.32, 3.3, 33.46], [0.29, 2.76, 31.67], [3.51, 7.07, 31.67], [-0.25, 1.15, 29.86], [-1.33, 3.3, 29.85], [0.29, 2.76, 28.05], [3.51, 7.07, 28.05], [-0.25, 1.15, 26.22], [-1.33, 3.3, 26.22], [0.29, 2.76, 24.4], [3.53, 7.07, 24.43], [-0.3, 1.12, 22.6], [-1.34, 3.3, 22.57], [0.32, 2.81, 20.92], [2.58, 7.65, 19.26], [0.83, 4.38, 33.47], [-0.25, 6.53, 33.46], [1.36, 5.99, 31.67], [-0.79, 4.92, 31.67], [0.82, 4.38, 29.86], [-0.25, 6.53, 29.85], [1.36, 5.99, 28.05], [-0.79, 4.92, 28.05], [0.83, 4.38, 26.22], [-0.25, 6.53, 26.22], [1.36, 6.0, 24.44], [-0.8, 4.9, 24.43], [0.83, 4.41, 22.65], [-0.26, 6.52, 22.68], [1.6, 5.56, 20.56], [-0.81, 5.0, 20.87], [-1.33, 8.68, 33.47], [2.98, 5.45, 33.46], [4.59, 4.92, 31.67], [2.44, 3.84, 31.67], [-1.33, 8.68, 29.86], [2.98, 5.45, 29.85], [4.59, 4.92, 28.05], [2.44, 3.84, 28.05], [-1.33, 8.68, 26.22], [2.98, 5.45, 26.22], [4.59, 4.91, 24.41], [2.44, 3.83, 24.4], [-1.33, 8.73, 22.54], [2.95, 5.43, 22.64], [4.08, 5.3, 20.56], [2.38, 3.0, 19.29], [-2.4, 5.45, 33.47], [1.9, 2.23, 33.46], [-1.86, 7.07, 31.67], [-4.02, 5.99, 31.67], [-2.4, 5.45, 29.86], [1.9, 2.23, 29.85], [-1.86, 7.07, 28.05], [-4.02, 5.99, 28.05], [-2.4, 5.45, 26.22], [1.9, 2.23, 26.22], [-1.86, 7.08, 24.41], [-4.02, 6.0, 24.41], [-2.43, 5.49, 22.64], [1.91, 2.25, 22.56], [-1.86, 7.08, 20.79], [-4.08, 5.97, 20.74]], "relaxed_positions_A": [[0.01, 2.69, 6.86], [-2.68, 6.71, 7.62], [2.7, 4.05, 7.62], [0.01, 5.37, 8.52], [1.35, 2.69, 9.47], [-1.34, 8.07, 9.47], [-2.69, 5.38, 10.41], [0.0, 4.04, 11.36], [0.0, 6.71, 11.37], [2.69, 2.69, 12.32], [-1.34, 5.38, 13.27], [-4.03, 5.38, 13.27], [-0.0, 8.07, 14.23], [-2.68, 6.71, 15.19], [2.7, 4.03, 15.16], [0.0, 10.74, 16.16], [1.33, 2.68, 17.0], [-1.34, 8.08, 17.11], [-2.66, 5.4, 18.24], [0.1, 4.07, 18.86], [0.03, 6.67, 18.96], [0.01, 8.07, 6.86], [2.7, 6.71, 7.62], [-2.68, 4.05, 7.62], [-5.37, 5.37, 8.52], [1.35, 8.07, 9.47], [-1.34, 2.69, 9.47], [2.69, 5.38, 10.41], [0.0, 9.42, 11.36], [0.0, 1.34, 11.37], [2.69, 8.07, 12.32], [4.03, 5.38, 13.27], [1.34, 5.38, 13.27], [-0.01, 2.69, 14.21], [2.68, 6.73, 15.16], [-2.69, 4.05, 15.19], [-0.01, 5.39, 16.13], [1.32, 8.08, 17.05], [-1.37, 2.69, 17.06], [2.73, 5.35, 18.0], [0.1, 9.45, 19.02], [-0.05, 1.34, 18.91], [1.9, 7.6, 33.5], [0.82, 9.75, 33.49], [-2.94, 3.84, 31.71], [0.29, 8.14, 31.71], [1.9, 7.6, 29.89], [0.82, 9.75, 29.88], [-2.94, 3.84, 28.08], [0.29, 8.14, 28.08], [1.9, 7.6, 26.26], [0.82, 9.75, 26.26], [-2.95, 3.83, 24.42], [0.29, 8.15, 24.41], [1.97, 7.53, 22.61], [0.82, 9.77, 22.6], [-2.97, 3.9, 20.86], [0.39, 7.97, 20.97], [-0.25, 1.15, 33.5], [-1.33, 3.3, 33.49], [0.29, 2.76, 31.71], [3.51, 7.07, 31.71], [-0.25, 1.15, 29.89], [-1.33, 3.3, 29.88], [0.29, 2.76, 28.08], [3.51, 7.06, 28.08], [-0.25, 1.15, 26.26], [-1.33, 3.3, 26.26], [0.29, 2.76, 24.41], [3.53, 7.07, 24.44], [-0.3, 1.12, 22.61], [-1.34, 3.29, 22.55], [0.38, 2.82, 20.92], [2.52, 7.65, 19.27], [0.82, 4.38, 33.5], [-0.25, 6.53, 33.49], [1.36, 5.99, 31.71], [-0.79, 4.91, 31.71], [0.82, 4.38, 29.89], [-0.25, 6.53, 29.88], [1.36, 5.99, 28.08], [-0.79, 4.91, 28.08], [0.82, 4.38, 26.26], [-0.25, 6.53, 26.26], [1.37, 6.0, 24.46], [-0.8, 4.9, 24.46], [0.81, 4.41, 22.67], [-0.27, 6.51, 22.69], [1.6, 5.5, 20.56], [-0.82, 4.98, 20.84], [-1.33, 8.68, 33.5], [2.98, 5.45, 33.49], [4.59, 4.91, 31.71], [2.44, 3.84, 31.71], [-1.33, 8.68, 29.89], [2.97, 5.45, 29.88], [4.59, 4.91, 28.08], [2.44, 3.84, 28.08], [-1.33, 8.68, 26.26], [2.97, 5.45, 26.26], [4.59, 4.9, 24.43], [2.44, 3.83, 24.41], [-1.32, 8.73, 22.55], [2.95, 5.43, 22.65], [4.05, 5.34, 20.56], [2.44, 3.06, 19.29], [-2.4, 5.45, 33.5], [1.9, 2.22, 33.49], [-1.87, 7.07, 31.71], [-4.02, 5.99, 31.71], [-2.41, 5.45, 29.89], [1.9, 2.22, 29.88], [-1.87, 7.06, 28.08], [-4.02, 5.99, 28.08], [-2.4, 5.45, 26.26], [1.9, 2.22, 26.26], [-1.87, 7.08, 24.44], [-4.03, 5.99, 24.44], [-2.42, 5.48, 22.66], [1.93, 2.23, 22.59], [-1.87, 7.06, 20.76], [-4.1, 5.95, 20.76]], "largest_force_eV_per_A": 0.056}, "notes_on_the_results": {"known_limit": "The crystals have begun to react or mix, which the values include, where atoms have lost at least half of their shortest bonds to their own crystal and are bonded to the other: 1 Ni of Ni₃Ge (from Ge to W).", "warnings": ["The joined cell has rearranged, moving an atom of Ni in Ni₃Ge by 1.9 Å, and another search could end elsewhere."]}, "run_times": ["structure search with the learned potential PET-MAD and D3 (122 atoms): 250 s on 16 vCPUs (AMD EPYC).", "r²SCAN+rVV10 relaxation of a slab in our DFT code, 5 runs (42 to 122 atoms): 43 to 462 s each on 16 vCPUs (AMD EPYC, Intel Xeon).", "r²SCAN+rVV10 single point of a slab in our DFT code, 5 runs (42 to 122 atoms): 29 to 290 s each on 16 vCPUs (AMD EPYC, Intel Xeon)."]}